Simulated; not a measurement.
{"formula": "Sr2Zn2As3", "space_group": "C2/m", "property": "point defect", "of": {"defect": "S on As's site", "site": ["As", "4i", 0.3498, 0, 0.7059]}, "method": {"name": "HSE06 supercell at one k-point, with the atoms held where r²SCAN left them after a search in PBEsol, and corrected for its size", "program": "VASP 6.6.1, with our DFT code for the band gap and the permittivities, and pydefect 0.10.1 for the correction", "known_error": "Twenty donors' levels were 0.13 eV from measured ones on average, but the eight deeper than 0.1 eV were 0.3 off and the worst 1.2."}, "notes": ["Charges from +1 to −1 were calculated, in a supercell of 56 atoms whose images lie 10.4 Å apart. There, at one mean-value k-point, away from Γ, VASP relaxed twelve defect structures with PBEsol, and then, with r²SCAN, the best at each charge that the defect held. A relaxation stops, often at its first step in the second functional, once it is predicted to gain under 4 meV more in the first or 8 meV in the second, and that gain is counted. One that runs out of steps may have up to 50 meV left. The size correction (after Kumagai and Oba) uses a static permittivity of 16.5 to 18.8 by axis, from our DFT code's perturbation theory with r²SCAN. That functional gives this crystal a direct gap of only 0.40 eV, so the permittivity is a rough one, from a coarse k-mesh that avoids the points of high symmetry. Of three sites it is on the one that is lowest at a charge of +1, by 0.28 and 0.36 eV in PBEsol. Its other charges were started only there, and on another site its levels may differ.", "Only the nearest neighbours are listed, so longer bonds may be left out.", "A shallow level's depth isn't the hybrid's own, since the model takes its mass and permittivity from the study in r²SCAN."], "caution": "Some of these results are doubtful; see the notes after them.", "values": {"host_band_gap_eV": 0.65, "stable_charges": [1, 0], "transition_levels": [{"charges": "+1/0", "above_valence_band_eV": 0.64, "below_conduction_band_eV": 0.01, "kind": "shallow donor"}]}, "structure": {"cell": {"a": 16.28, "b": 4.28, "c": 11.967, "beta": 126.31}, "sites": [["Sr", "4i", 0.1069, 0, 0.4505], ["Sr", "4i", 0.2337, 0, 0.8369], ["Zn", "4i", 0.0879, 0, 0.1493], ["Zn", "4i", 0.4618, 0, 0.187], ["As", "4i", 0.109, 0, 0.9563], ["As", "4i", 0.3498, 0, 0.7059], ["As", "4i", 0.4252, 0, 0.3751]], "relaxed_in": "r²SCAN", "starting_structure": "a measured one from the Crystallography Open Database"}, "ground_state": {"method": "r²SCAN", "program": "our DFT code", "energy_above_hull_meV_per_atom": 0, "magnetic_order": "none"}, "notes_on_the_results": {"notes": ["VASP then ran HSE06 on two of the defect's structures and on the perfect cell, with the atoms held. Those are the states that were stable in r²SCAN or might become so, and the hybrid hasn't tested any other charge. The valence-band top is the perfect cell's highest level, moved by r²SCAN's step from its k-point to the true top, and the gap of 0.7 eV is HSE06's by our DFT code.", "As the Fermi level rises through the gap, the defect's charge goes from +1 to 0. (+1/0) is shallow: no deeper state of its electron was found, and a hydrogen-like model with a calculated band mass of 0.23 free-electron masses binds it by roughly 0.01 eV. No negative state was found to be stable in the gap.", "Counting from the valence-band top, the study from r²SCAN's energies, in the same gap, has (+1/0) shallow, about 0.01 eV from the conduction-band bottom by a hydrogen-like model.", "At a charge of +1, it has 3 Zn at 2.49 to 2.67 Å, where As had 3 Zn at 2.53 to 2.56 Å.", "In HSE06 some of the charge is in a band at a charge of 0, so that state is left out.", "At a charge of −1 the extra electrons spread widely from each of the search's usual starting structures that settled in PBEsol, whose conduction band lies too low. So four distorted starting structures were relaxed again at a k-point where that band lies 0.26 eV higher. None gave a settled structure with those electrons localised in the gap. A DX centre isn't ruled out.", "These further numbers aren't settled. A state at a charge of 0 isn't counted, since some of the charge is in a band. If it is counted, then by HSE06's own states, at +1 and 0, (+1/0) lies 0.15 eV inside the conduction band. The energy of so spread an electron depends on the cell. At its one k-point, the perfect crystal's lowest empty level lies 0.43 eV above the conduction-band bottom, and the electron gains up to 0.10 eV by exchange with itself.", "The remaining notes are on the crystal's structure and ground state.", "In r²SCAN, a gap as narrow as this crystal's is often half the real one, or less."]}, "run_times": {"this_property": ["Our DFT code, r²SCAN single point (14 atoms, 36 k-points): 15 s on 4 vCPUs (AMD EPYC).", "Our DFT code, HSE06 single point with band energies (14 atoms, 54 k-points, bands at 6 k-points): 5.1 min on 16 vCPUs (AMD EPYC).", "Our DFT code, r²SCAN single point with band energies (14 atoms, 81 k-points, bands at 4 k-points): 19 s on 4 vCPUs (AMD EPYC).", "Our DFT code, r²SCAN DFPT permittivity and Born charges with their ground state (14 atoms, 30 k-points): 3.9 min on 16 vCPUs (AMD EPYC).", "Our DFT code, r²SCAN DFPT Γ-point phonons with their ground state (14 atoms, 30 k-points): 14 min on 16 vCPUs (AMD EPYC).", "pydefect, finite-size charge corrections, 12 runs: 2 to 3 s each on 4 vCPUs, summing to 25 s.", "Its runs, timed or not, include those on the perfect crystal, and the semilocal search for the defect's structures."]}}